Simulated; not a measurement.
{"formula": "Y3Mg3Pt2Al", "space_group": "P-62m", "property": "orbital make-up of the electronic states", "method": {"name": "r²SCAN, with Löwdin's projections of the states", "program": "our DFT code", "known_error": "In our tests on 61 crystals, our DFT code and VASP agreed within 0.05 eV on a centre and 1 point on a share nine times in ten, but another choice of orbitals often changes a share by 10 to 60% of itself, and typically moves a centre by 0.1 eV, or by 0.3 for an early metal's d and 0.7 for a metal's p."}, "notes": ["Our DFT code projects the states on free atoms' orbitals, made orthogonal by Löwdin's method, and our own script averages over energy, so counts and shares are approximate.", "A shell's centre is the mean energy of the middle 80% of its filled states, over all its element's atoms, and its marks are the means around their 10% and 90% points. Its count includes its share of the bonds, so a formally empty shell has one too.", "Energies are from the Fermi level, and states are counted down to −12 eV, or −17 for Y 4d and Al 3p. A shell may have gaps between its marks, so its centre is a mean and needn't be a level. Weight in a distant band can pull a mark far out, and the centre too.", "Densities of states are of both spins, and are converged to about 5%, except beside narrow peaks and in dips. Those at the Fermi level are averaged over about 0.1 eV, so beside a steep edge they take in its tail.", "The rest of the states lies in shells that aren't named, such as most elements' outer s, or in no orbital, as between the atoms. Most metals' empty p shells aren't projected on, so their neighbours' counts and shares take in part of that weight.", "The d shell of Y is wide enough to take in part of the neighbours' states, so its weight in the filled states and at the Fermi level can be too high.", "These states are calculated without spin–orbit coupling, which would split Pt 5d."], "structure": {"cell": {"a": 7.468, "c": 4.095}, "sites": [["Y", "3f", 0.421, 0, 0], ["Mg", "3g", 0.7475, 0, 0.5], ["Pt", "2d", "1/3", "2/3", 0.5], ["Al", "1a", 0, 0, 0]], "relaxed_in": "r²SCAN", "starting_structure": "a calculated one from the Open Quantum Materials Database"}, "values": {"filled_shells": {"Y 4d": {"electrons_per_atom": 2.2, "centre_eV": -2.15, "lower_mark_eV": -4.4, "upper_mark_eV": -0.2}, "Pt 5d": {"electrons_per_atom": 9.1, "centre_eV": -3.37, "lower_mark_eV": -3.9, "upper_mark_eV": -2.6}, "Al 3p": {"electrons_per_atom": 3.3, "centre_eV": -2.1, "lower_mark_eV": -4.6, "upper_mark_eV": -0.4}}, "states_at_the_fermi_level_per_eV_per_atom": 0.74, "mean_states_per_eV_per_atom_in_ranges_from_the_fermi_level": {"−1.5 to 0 eV": 0.5, "−0.3 to 0 eV": 0.79, "0 to 0.3 eV": 0.59, "0 to 1.5 eV": 0.57}, "shares_at_the_fermi_level_percent": {"Y 4d": 48, "Al 3p": 12, "Pt 5d": 6, "the rest": 34}, "states_at_the_fermi_level_per_eV_per_atom_of_its_element": {"Y 4d": 1.06, "Pt 5d": 0.19, "Al 3p": 0.79}}, "ground_state": {"method": "r²SCAN", "program": "our DFT code", "energy_above_hull_meV_per_atom": 68, "magnetic_order": "none"}, "notes_on_the_results": {"notes": ["Within 1.5 eV of the Fermi level the density of states, per eV and atom and averaged over about 0.1 eV, is highest (0.84) at −0.10 eV. It stays above half of that from −1.08 to +0.72 eV. Within 1.5 eV of the Fermi level it is lowest (0.19) at the lower end of that range."]}, "run_times": {"this_property": ["Our DFT code, r²SCAN single point with density of states (9 atoms, 324 k-points, 1,600-point k-mesh for the density of states): 21 s on 16 vCPUs (AMD EPYC)."]}}